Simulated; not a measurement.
{"material": "amorphous Si₀.₈Nb₀.₂O₂.₁ on Si", "family": "amorphous insulators on silicon, germanium and other cubic channels", "design": {"channel": "Si", "host": "Si", "guest": "Nb", "share": 0.2, "nitrogen": 0}, "what": "one periodic stack of amorphous Si₀.₈Nb₀.₂O₂.₁ and Si(001), with two interfaces", "formula": "Nb8O100Si120", "method": "A stack is periodic, with two abrupt interfaces on Si(001), and has no native oxide, interlayer, hydrogen or fixed charge. The insulator has just enough extra anions to take the electrons of the faces' cut bonds. The insulator was melted and quenched between the faces by the learned potential PET-MAD, with every mass set to 25 u, under restraints that keep the channel whole, its back bonds free of anions, the anions apart and the film unpolarised. Then r²SCAN relaxed it for up to about eight steps at one k-point, with the channel's inner planes held, and lined up the two sides by the potentials at their atoms. The insulator's edges are medians over 6 cells of the glass alone, which PET-MAD quenched and r²SCAN relaxed. They are from PBE0 with 1/ε∞ of exact exchange, in one snapshot of PET-MAD's zero-point and 300 K vibrations. The channel's edges are HSE06's at r²SCAN's lattice, with the valence edge raised as spin–orbit coupling raises r²SCAN's. The code is our DFT code, but for the channel's lattice and spin–orbit shift and the glass's ε∞, which are VASP's.", "check_against_measurements": {"summary": "This method failed its check, against internal photoemission from one group on 12 channels and photoemission from seven groups on silicon. Between channels, a change in the insulator's conduction edge over the channel's valence edge was 0.68 eV off (root mean square), where 0.5 was allowed and predicting no change gives 0.70. A change of insulator was 0.69 eV off for electrons, against 0.64, and 0.87 for holes, against 0.92. Without silica, both were about twice as far off as predicting no change. Against internal photoemission, the conduction edges of insulators other than silica lay 0.5 eV too low on silicon, on average, and 0.5 eV too high on germanium. Barriers for holes were 0.7 eV too high on average, and Al₂O₃'s and HfO₂'s on silicon 0.9 to 2.3 eV too high. Nine of the alloy channels weren't compared, SiGe among them. The channel's gap, which the barrier for electrons subtracts, is unchecked, as are the density, the permittivity and the bonds.", "properties": {}}, "caveats": ["The potential feels no long-range field, and it sets where the ions near the interface end up, and so the interface's dipole. Melting eight pairs again in r²SCAN moved their mean barriers by up to 0.7 eV, and the standard errors leave that out.", "A stack has a gap if r²SCAN gives it over 0.3 eV at its one k-point. The others are averaged in, and the mean is unsound if they are the majority.", "By our own rule, a cell is partly crystallised if its cations' strongest Bragg peak is over half a perfect crystal's. Glassy ones have 0.15 to 0.4 of it, and some lie between.", "The hybrid's gaps of these glasses can miss those of real films by about 2 eV either way. Silica's is 9.9 eV against a measured 8.9 (Afanas'ev and Stesmans, 2000)."], "against_photoemission": "This very pair wasn't compared. In the check's SiO₂ on Si, the insulator's conduction edge over the channel's valence edge is 0.11 eV below the median of 3 series of measurements (whose values span 0.2 eV), and the barrier for holes is 1.13 eV above the median of 5 series of measurements (whose values span 0.5 eV). This design may miss by another amount.", "this_stack": {"electron_barrier_ev": null, "hole_barrier_ev": null, "r2scan_gap_at_one_k_point_ev": 0.077}, "mean_of_all_stacks": {"electron_barrier_ev": null, "hole_barrier_ev": null, "percent_with_a_gap": 40.0}, "partly_crystallised": false, "strongest_bragg_peak_of_the_cations": 0.234, "mean_atom_of_the_channel_faces": {"bonds_to_insulator_anions": 2.125, "bonds_to_insulator_cations": 0.0, "bonds_along_the_face": 0.0, "share_with_under_four_bonds": 0.062}, "largest_force_left_ev_angstrom": 0.116, "quench_ps": 13.8, "structure_from_learned_potential": {"lattice_angstrom": [[10.88, 0.0, 0.0], [0.0, 10.88, 0.0], [0.0, 0.0, 32.925]], "sites_fractional": [["Si", 0.0096, 0.0307, 0.4088], ["Si", 0.2214, 0.2265, 0.4114], ["Si", 0.9863, 0.4769, 0.4105], ["Si", 0.267, 0.7688, 0.4062], ["Si", 0.4881, 0.9649, 0.4208], ["Si", 0.7791, 0.2678, 0.4145], ["Si", 0.5217, 0.5258, 0.402], ["Si", 0.7445, 0.6772, 0.4356], ["Si", 0.1237, 0.3696, 0.3693], ["Si", 0.3794, 0.1144, 0.378], ["Si", 0.1159, 0.8772, 0.3721], ["Si", 0.3712, 0.6263, 0.3663], ["Si", 0.6248, 0.3633, 0.374], ["Si", 0.8704, 0.1312, 0.3675], ["Si", 0.6116, 0.8713, 0.3699], ["Si", 0.8672, 0.6288, 0.3761], ["Si", 0.9986, 0.251, 0.3277], ["Si", 0.2507, 0.0001, 0.332], ["Si", 0.9928, 0.749, 0.3321], ["Si", 0.2467, 0.4952, 0.3291], ["Si", 0.4945, 0.243, 0.3329], ["Si", 0.7441, 0.9949, 0.331], ["Si", 0.5011, 0.7487, 0.3274], ["Si", 0.7477, 0.5005, 0.3324], ["Si", 0.125, 0.125, 0.2891], ["Si", 0.375, 0.375, 0.2891], ["Si", 0.125, 0.625, 0.2891], ["Si", 0.375, 0.875, 0.2891], ["Si", 0.625, 0.125, 0.2891], ["Si", 0.875, 0.375, 0.2891], ["Si", 0.625, 0.625, 0.2891], ["Si", 0.875, 0.875, 0.2891], ["Si", 0.0, 0.0, 0.2478], ["Si", 0.25, 0.25, 0.2478], ["Si", 0.0, 0.5, 0.2478], ["Si", 0.25, 0.75, 0.2478], ["Si", 0.5, 0.0, 0.2478], ["Si", 0.75, 0.25, 0.2478], ["Si", 0.5, 0.5, 0.2478], ["Si", 0.75, 0.75, 0.2478], ["Si", 0.125, 0.375, 0.2065], ["Si", 0.375, 0.125, 0.2065], ["Si", 0.125, 0.875, 0.2065], ["Si", 0.375, 0.625, 0.2065], ["Si", 0.625, 0.375, 0.2065], ["Si", 0.875, 0.125, 0.2065], ["Si", 0.625, 0.875, 0.2065], ["Si", 0.875, 0.625, 0.2065], ["Si", 0.0, 0.25, 0.1652], ["Si", 0.25, 0.0, 0.1652], ["Si", 0.0, 0.75, 0.1652], ["Si", 0.25, 0.5, 0.1652], ["Si", 0.5, 0.25, 0.1652], ["Si", 0.75, 0.0, 0.1652], ["Si", 0.5, 0.75, 0.1652], ["Si", 0.75, 0.5, 0.1652], ["Si", 0.125, 0.125, 0.1239], ["Si", 0.375, 0.375, 0.1239], ["Si", 0.125, 0.625, 0.1239], ["Si", 0.375, 0.875, 0.1239], ["Si", 0.625, 0.125, 0.1239], ["Si", 0.875, 0.375, 0.1239], ["Si", 0.625, 0.625, 0.1239], ["Si", 0.875, 0.875, 0.1239], ["Si", 0.0037, 0.0033, 0.0835], ["Si", 0.2429, 0.2594, 0.0792], ["Si", 0.9998, 0.4962, 0.0816], ["Si", 0.2553, 0.7467, 0.0838], ["Si", 0.5014, 0.0066, 0.0823], ["Si", 0.7564, 0.2436, 0.0809], ["Si", 0.5003, 0.4995, 0.0796], ["Si", 0.7468, 0.7499, 0.0851], ["Si", 0.109, 0.3777, 0.0332], ["Si", 0.3801, 0.1375, 0.0404], ["Si", 0.1345, 0.8797, 0.0457], ["Si", 0.3704, 0.629, 0.0374], ["Si", 0.6372, 0.375, 0.0396], ["Si", 0.8902, 0.1216, 0.0376], ["Si", 0.6318, 0.877, 0.0437], ["Si", 0.8687, 0.6269, 0.0445], ["Si", 0.924, 0.2771, 0.981], ["Si", 0.2783, 0.9826, 0.0044], ["Si", 0.9999, 0.7561, 0.0099], ["Si", 0.1953, 0.5544, 0.9973], ["Si", 0.506, 0.2642, 0.9973], ["Si", 0.7963, 0.9512, 0.0029], ["Si", 0.4862, 0.7832, 0.0015], ["Si", 0.7665, 0.4978, 0.9976], ["O", 0.8121, 0.6048, 0.4733], ["O", 0.7565, 0.1485, 0.9034], ["Nb", 0.6866, 0.2473, 0.7633], ["Si", 0.2578, 0.6269, 0.7992], ["Si", 0.0722, 0.3759, 0.685], ["O", 0.209, 0.9713, 0.8915], ["O", 0.8374, 0.3738, 0.5945], ["O", 0.2677, 0.8992, 0.6173], ["O", 0.7395, 0.2913, 0.8144], ["O", 0.9646, 0.7285, 0.5428], ["O", 0.886, 0.631, 0.6116], ["O", 0.3749, 0.7536, 0.5047], ["O", 0.0959, 0.2757, 0.8026], ["O", 0.9092, 0.9986, 0.4457], ["O", 0.5446, 0.866, 0.5468], ["O", 0.2868, 0.3559, 0.7583], ["O", 0.3648, 0.5143, 0.4803], ["O", 0.3703, 0.1304, 0.7635], ["O", 0.4895, 0.7832, 0.681], ["O", 0.7859, 0.7508, 0.8185], ["O", 0.0564, 0.2702, 0.5882], ["O", 0.2437, 0.2759, 0.9484], ["O", 0.947, 0.4282, 0.6653], ["O", 0.6377, 0.0466, 0.4267], ["O", 0.3332, 0.649, 0.7549], ["Si", 0.1558, 0.4906, 0.5479], ["Nb", 0.2563, 0.9068, 0.8427], ["O", 0.4667, 0.1672, 0.5725], ["O", 0.2564, 0.8636, 0.6996], ["O", 0.7758, 0.1256, 0.732], ["Si", 0.5113, 0.2824, 0.5455], ["O", 0.1142, 0.1275, 0.4257], ["Si", 0.6184, 0.6489, 0.9306], ["O", 0.0424, 0.5158, 0.4545], ["O", 0.558, 0.7112, 0.8364], ["O", 0.3546, 0.7873, 0.8731], ["O", 0.154, 0.5217, 0.7929], ["O", 0.243, 0.1473, 0.6116], ["Si", 0.7645, 0.2067, 0.5114], ["O", 0.7771, 0.2331, 0.9764], ["O", 0.1982, 0.5248, 0.5927], ["Si", 0.7568, 0.5531, 0.734], ["Nb", 0.3867, 0.7878, 0.7262], ["O", 0.7515, 0.567, 0.6853], ["Si", 0.4393, 0.67, 0.8635], ["O", 0.7155, 0.5243, 0.8395], ["O", 0.6487, 0.9609, 0.6905], ["O", 0.687, 0.5458, 0.9577], ["Si", 0.3977, 0.2736, 0.7747], ["O", 0.2173, 0.0435, 0.9642], ["Si", 0.1473, 0.3838, 0.7735], ["O", 0.3639, 0.8727, 0.4196], ["O", 0.8824, 0.9711, 0.6805], ["Si", 0.1004, 0.177, 0.6235], ["O", 0.6432, 0.4888, 0.6204], ["Si", 0.6974, 0.6711, 0.8484], ["O", 0.4821, 0.4127, 0.5667], ["Si", 0.2922, 0.644, 0.4872], ["O", 0.8905, 0.4253, 0.9808], ["Si", 0.3242, 0.3709, 0.4896], ["O", 0.4962, 0.9522, 0.4738], ["Si", 0.4509, 0.2971, 0.8708], ["O", 0.2488, 0.68, 0.6519], ["O", 0.2065, 0.7656, 0.8087], ["O", 0.264, 0.3085, 0.4505], ["Si", 0.3273, 0.3981, 0.9416], ["O", 0.5639, 0.7524, 0.9601], ["O", 0.4408, 0.38, 0.9726], ["O", 0.4995, 0.6028, 0.9033], ["O", 0.3816, 0.8839, 0.9878], ["O", 0.094, 0.6623, 0.9848], ["Nb", 0.8123, 0.4986, 0.6365], ["O", 0.5263, 0.3081, 0.7517], ["Si", 0.088, 0.1629, 0.8352], ["Si", 0.6019, 0.7644, 0.5769], ["O", 0.4623, 0.9053, 0.7571], ["O", 0.76, 0.2179, 0.4617], ["O", 0.1735, 0.2065, 0.8731], ["Si", 0.2588, 0.5392, 0.6374], ["O", 0.1403, 0.0323, 0.8182], ["O", 0.9965, 0.7702, 0.4583], ["Si", 0.9457, 0.3376, 0.5645], ["O", 0.6553, 0.2754, 0.5343], ["O", 0.8953, 0.2546, 0.5275], ["O", 0.3551, 0.5834, 0.8335], ["O", 0.8405, 0.3598, 0.8816], ["Si", 0.7815, 0.7422, 0.7695], ["O", 0.6314, 0.8243, 0.6209], ["Si", 0.5641, 0.8953, 0.6572], ["O", 0.7272, 0.9958, 0.9613], ["Si", 0.8691, 0.7443, 0.5791], ["O", 0.1741, 0.612, 0.5177], ["O", 0.5089, 0.649, 0.5807], ["O", 0.6602, 0.6593, 0.7532], ["O", 0.9003, 0.8497, 0.9868], ["O", 0.7466, 0.4071, 0.7435], ["O", 0.7485, 0.057, 0.5159], ["O", 0.7941, 0.8781, 0.7493], ["Nb", 0.2582, 0.1316, 0.9161], ["O", 0.3408, 0.9747, 0.5398], ["Nb", 0.9769, 0.6467, 0.4895], ["O", 0.8773, 0.3777, 0.42], ["O", 0.4162, 0.1652, 0.8934], ["O", 0.2295, 0.3784, 0.5276], ["Nb", 0.3633, 0.0376, 0.5942], ["O", 0.0917, 0.2366, 0.6682], ["O", 0.0091, 0.4625, 0.5446], ["O", 0.4142, 0.2887, 0.8232], ["Si", 0.7205, 0.3828, 0.8538], ["O", 0.9732, 0.2314, 0.9352], ["O", 0.2504, 0.5195, 0.952], ["Si", 0.2078, 0.8219, 0.6535], ["O", 0.2292, 0.6875, 0.4458], ["O", 0.4782, 0.9995, 0.6366], ["O", 0.1895, 0.4545, 0.6697], ["Nb", 0.7467, 0.9834, 0.4634], ["Si", 0.9583, 0.9329, 0.6407], ["O", 0.5604, 0.1747, 0.9602], ["O", 0.717, 0.6979, 0.8964], ["O", 0.8754, 0.6337, 0.7519], ["Si", 0.7006, 0.1365, 0.9492], ["Si", 0.8852, 0.2216, 0.8945], ["O", 0.4008, 0.9878, 0.8261], ["O", 0.6073, 0.6176, 0.4288], ["O", 0.0613, 0.3829, 0.7335], ["O", 0.9526, 0.1552, 0.8562], ["O", 0.3683, 0.3977, 0.8942], ["O", 0.5931, 0.3379, 0.8745], ["Si", 0.4354, 0.8877, 0.5138], ["O", 0.4022, 0.5034, 0.635], ["O", 0.0613, 0.8333, 0.6538], ["Si", 0.5104, 0.513, 0.6015], ["O", 0.5971, 0.0967, 0.7855], ["O", 0.8796, 0.8708, 0.6045], ["O", 0.4398, 0.2871, 0.5021], ["Si", 0.4648, 0.0334, 0.7844], ["Si", 0.7768, 0.9838, 0.7148], ["O", 0.7342, 0.7267, 0.5591], ["O", 0.7228, 0.8147, 0.456], ["O", 0.0211, 0.0533, 0.6212]]}, "structure_after_r2scan": {"lattice_angstrom": [[10.88, 0.0, 0.0], [0.0, 10.88, 0.0], [0.0, 0.0, 32.925]], "sites_fractional": [["Si", 0.0126, 0.0334, 0.4094], ["Si", 0.2267, 0.2227, 0.4115], ["Si", 0.9924, 0.4745, 0.4113], ["Si", 0.2724, 0.7729, 0.4072], ["Si", 0.4965, 0.9626, 0.4188], ["Si", 0.7837, 0.272, 0.4144], ["Si", 0.5301, 0.5343, 0.4003], ["Si", 0.7425, 0.6975, 0.4291], ["Si", 0.1292, 0.3677, 0.37], ["Si", 0.3836, 0.1129, 0.378], ["Si", 0.1179, 0.8777, 0.3731], ["Si", 0.3731, 0.6301, 0.3661], ["Si", 0.6274, 0.3644, 0.3743], ["Si", 0.872, 0.131, 0.3679], ["Si", 0.6313, 0.8519, 0.3744], ["Si", 0.8768, 0.6247, 0.3759], ["Si", 0.0, 0.252, 0.3281], ["Si", 0.2515, 0.0004, 0.3322], ["Si", 0.9963, 0.7499, 0.3319], ["Si", 0.2485, 0.4964, 0.3293], ["Si", 0.4959, 0.2441, 0.3327], ["Si", 0.7426, 0.9929, 0.3318], ["Si", 0.5066, 0.7536, 0.328], ["Si", 0.7503, 0.5025, 0.3324], ["Si", 0.125, 0.125, 0.2891], ["Si", 0.375, 0.375, 0.2891], ["Si", 0.125, 0.625, 0.2891], ["Si", 0.375, 0.875, 0.2891], ["Si", 0.625, 0.125, 0.2891], ["Si", 0.875, 0.375, 0.2891], ["Si", 0.625, 0.625, 0.2891], ["Si", 0.875, 0.875, 0.2891], ["Si", 0.0, 0.0, 0.2478], ["Si", 0.25, 0.25, 0.2478], ["Si", 0.0, 0.5, 0.2478], ["Si", 0.25, 0.75, 0.2478], ["Si", 0.5, 0.0, 0.2478], ["Si", 0.75, 0.25, 0.2478], ["Si", 0.5, 0.5, 0.2478], ["Si", 0.75, 0.75, 0.2478], ["Si", 0.125, 0.375, 0.2065], ["Si", 0.375, 0.125, 0.2065], ["Si", 0.125, 0.875, 0.2065], ["Si", 0.375, 0.625, 0.2065], ["Si", 0.625, 0.375, 0.2065], ["Si", 0.875, 0.125, 0.2065], ["Si", 0.625, 0.875, 0.2065], ["Si", 0.875, 0.625, 0.2065], ["Si", 0.0, 0.25, 0.1652], ["Si", 0.25, 0.0, 0.1652], ["Si", 0.0, 0.75, 0.1652], ["Si", 0.25, 0.5, 0.1652], ["Si", 0.5, 0.25, 0.1652], ["Si", 0.75, 0.0, 0.1652], ["Si", 0.5, 0.75, 0.1652], ["Si", 0.75, 0.5, 0.1652], ["Si", 0.125, 0.125, 0.1239], ["Si", 0.375, 0.375, 0.1239], ["Si", 0.125, 0.625, 0.1239], ["Si", 0.375, 0.875, 0.1239], ["Si", 0.625, 0.125, 0.1239], ["Si", 0.875, 0.375, 0.1239], ["Si", 0.625, 0.625, 0.1239], ["Si", 0.875, 0.875, 0.1239], ["Si", 0.0033, 0.0032, 0.084], ["Si", 0.2413, 0.2597, 0.0793], ["Si", 0.9988, 0.4949, 0.0815], ["Si", 0.2563, 0.7457, 0.0841], ["Si", 0.5018, 0.0051, 0.0824], ["Si", 0.7565, 0.2423, 0.0812], ["Si", 0.4996, 0.4989, 0.0799], ["Si", 0.7469, 0.7489, 0.0854], ["Si", 0.1055, 0.375, 0.0321], ["Si", 0.3767, 0.1345, 0.0411], ["Si", 0.1325, 0.8769, 0.0469], ["Si", 0.3697, 0.6261, 0.0374], ["Si", 0.6339, 0.3717, 0.0401], ["Si", 0.8869, 0.1179, 0.0381], ["Si", 0.6298, 0.8729, 0.044], ["Si", 0.8646, 0.6228, 0.0447], ["Si", 0.9234, 0.2729, 0.9843], ["Si", 0.2762, 0.9778, 0.0058], ["Si", 0.9983, 0.7524, 0.0116], ["Si", 0.1948, 0.5513, 0.9988], ["Si", 0.5024, 0.2587, 0.9982], ["Si", 0.7945, 0.9479, 0.0045], ["Si", 0.4849, 0.7789, 0.0021], ["Si", 0.7616, 0.4931, 0.9977], ["O", 0.8188, 0.621, 0.4677], ["O", 0.7553, 0.1426, 0.905], ["Nb", 0.6834, 0.2201, 0.7654], ["Si", 0.2371, 0.6244, 0.8001], ["Si", 0.0956, 0.3759, 0.6815], ["O", 0.197, 0.9639, 0.892], ["O", 0.8581, 0.3575, 0.5971], ["O", 0.2737, 0.8752, 0.6095], ["O", 0.7249, 0.2662, 0.8175], ["O", 0.9696, 0.7274, 0.5404], ["O", 0.8828, 0.6379, 0.6091], ["O", 0.3945, 0.7454, 0.5025], ["O", 0.09, 0.2692, 0.8014], ["O", 0.9129, 0.0064, 0.4469], ["O", 0.5315, 0.8711, 0.5515], ["O", 0.2901, 0.3568, 0.7624], ["O", 0.373, 0.5105, 0.4783], ["O", 0.3605, 0.127, 0.7641], ["O", 0.4866, 0.7738, 0.6812], ["O", 0.7749, 0.7269, 0.8157], ["O", 0.0704, 0.2485, 0.5833], ["O", 0.2371, 0.269, 0.9494], ["O", 0.9851, 0.4488, 0.6595], ["O", 0.6382, 0.0525, 0.4257], ["O", 0.3061, 0.6561, 0.7559], ["Si", 0.1717, 0.492, 0.5489], ["Nb", 0.2417, 0.8985, 0.8438], ["O", 0.4748, 0.1511, 0.5692], ["O", 0.2483, 0.8753, 0.6922], ["O", 0.776, 0.0966, 0.7345], ["Si", 0.5184, 0.2743, 0.5457], ["O", 0.1186, 0.1272, 0.4274], ["Si", 0.6087, 0.6401, 0.9302], ["O", 0.0505, 0.5184, 0.4551], ["O", 0.546, 0.6942, 0.8346], ["O", 0.3475, 0.7822, 0.8726], ["O", 0.1389, 0.5142, 0.7928], ["O", 0.2538, 0.1245, 0.6105], ["Si", 0.7692, 0.2108, 0.511], ["O", 0.7733, 0.2312, 0.9776], ["O", 0.2192, 0.5229, 0.594], ["Si", 0.7639, 0.519, 0.7336], ["Nb", 0.3643, 0.7815, 0.7211], ["O", 0.7629, 0.5217, 0.6847], ["Si", 0.427, 0.6614, 0.8629], ["O", 0.7013, 0.505, 0.8382], ["O", 0.6517, 0.9463, 0.6872], ["O", 0.6788, 0.5392, 0.958], ["Si", 0.3973, 0.2667, 0.7768], ["O", 0.2115, 0.0338, 0.9649], ["Si", 0.1453, 0.3773, 0.7729], ["O", 0.3674, 0.8756, 0.4232], ["O", 0.8872, 0.9484, 0.6803], ["Si", 0.1133, 0.165, 0.6211], ["O", 0.6646, 0.4942, 0.6141], ["Si", 0.6847, 0.6525, 0.8465], ["O", 0.4832, 0.3941, 0.5721], ["Si", 0.3026, 0.6406, 0.4864], ["O", 0.8856, 0.4219, 0.9815], ["Si", 0.3335, 0.368, 0.489], ["O", 0.5116, 0.9502, 0.4738], ["Si", 0.4451, 0.2853, 0.8732], ["O", 0.255, 0.6736, 0.6565], ["O", 0.1774, 0.7559, 0.8139], ["O", 0.2702, 0.3012, 0.4516], ["Si", 0.3207, 0.3916, 0.9427], ["O", 0.5582, 0.7458, 0.9598], ["O", 0.4341, 0.3728, 0.9738], ["O", 0.4874, 0.5967, 0.9032], ["O", 0.3814, 0.8816, 0.9892], ["O", 0.0935, 0.6597, 0.9867], ["Nb", 0.832, 0.4938, 0.6332], ["O", 0.5285, 0.2951, 0.7543], ["Si", 0.0841, 0.1594, 0.8355], ["Si", 0.6033, 0.7593, 0.5743], ["O", 0.4392, 0.8975, 0.7538], ["O", 0.7556, 0.2232, 0.4619], ["O", 0.1719, 0.2018, 0.8729], ["Si", 0.2815, 0.5368, 0.6384], ["O", 0.1318, 0.0276, 0.8183], ["O", 0.0075, 0.7822, 0.4552], ["Si", 0.9622, 0.3297, 0.5636], ["O", 0.6643, 0.2781, 0.5369], ["O", 0.9015, 0.2613, 0.5253], ["O", 0.3375, 0.5784, 0.8335], ["O", 0.8341, 0.3533, 0.8821], ["Si", 0.7775, 0.7125, 0.7669], ["O", 0.6315, 0.7992, 0.6208], ["Si", 0.5636, 0.8778, 0.6555], ["O", 0.7253, 0.9923, 0.9629], ["Si", 0.8702, 0.7483, 0.575], ["O", 0.1912, 0.6126, 0.5195], ["O", 0.5189, 0.6369, 0.5729], ["O", 0.6623, 0.6228, 0.7505], ["O", 0.8998, 0.8476, 0.9887], ["O", 0.7558, 0.375, 0.7458], ["O", 0.7536, 0.0623, 0.5163], ["O", 0.7871, 0.8468, 0.7456], ["Nb", 0.2493, 0.1251, 0.9177], ["O", 0.336, 0.969, 0.5337], ["Nb", 0.9786, 0.6566, 0.4848], ["O", 0.8853, 0.3762, 0.424], ["O", 0.4088, 0.1543, 0.8958], ["O", 0.2438, 0.3786, 0.5283], ["Nb", 0.372, 0.0178, 0.5887], ["O", 0.1048, 0.2372, 0.6637], ["O", 0.0258, 0.4591, 0.5489], ["O", 0.4156, 0.2759, 0.8253], ["Si", 0.7113, 0.3664, 0.8552], ["O", 0.9705, 0.2283, 0.9369], ["O", 0.2465, 0.5143, 0.953], ["Si", 0.2084, 0.8139, 0.648], ["O", 0.2344, 0.6898, 0.4469], ["O", 0.4802, 0.9809, 0.6333], ["O", 0.2254, 0.4416, 0.6705], ["Nb", 0.7483, 0.9917, 0.4627], ["Si", 0.96, 0.9228, 0.6385], ["O", 0.5577, 0.1688, 0.9617], ["O", 0.7058, 0.683, 0.8944], ["O", 0.8776, 0.6067, 0.7514], ["Si", 0.699, 0.1331, 0.9508], ["Si", 0.8832, 0.2173, 0.8965], ["O", 0.3878, 0.9759, 0.825], ["O", 0.6104, 0.6183, 0.4306], ["O", 0.0733, 0.3735, 0.7298], ["O", 0.9499, 0.1537, 0.8573], ["O", 0.362, 0.3883, 0.8953], ["O", 0.5871, 0.3256, 0.8785], ["Si", 0.4405, 0.8844, 0.511], ["O", 0.428, 0.519, 0.636], ["O", 0.0614, 0.8165, 0.6463], ["Si", 0.526, 0.5096, 0.599], ["O", 0.5847, 0.0763, 0.7841], ["O", 0.8778, 0.8755, 0.6007], ["O", 0.4514, 0.2878, 0.502], ["Si", 0.448, 0.0199, 0.7828], ["Si", 0.7773, 0.9602, 0.7133], ["O", 0.7356, 0.7376, 0.554], ["O", 0.7282, 0.8235, 0.4588], ["O", 0.0272, 0.0464, 0.6242]]}, "definitions": "The barrier for holes is the channel's valence edge less the insulator's, and that for electrons is the insulator's conduction edge less the channel's. By our own rule, the glass's valence edge passes over one filled level for every 20 anions, which in oxides usually puts it 0.2 to 0.7 eV under the highest, and with nitrogen can put it further. Its conduction edge passes over up to as many empty levels that are spread over fewer than ten atoms.", "notes_on_the_results": {"why_null": "Most of this design's stacks have no gap, so charge can cross their interfaces and pin the line-up. The mean barriers are left null, as are those of each stack with no gap."}, "run_times": ["r²SCAN and HSE06 on the channel's crystal in our DFT code (8 atoms): 26 s on 16 vCPUs (Intel Xeon).", "melt, quench and vibrations of the glass with PET-MAD, 6 runs (124 atoms): 2,899 to 3,081 s each on 4 vCPUs (AMD EPYC).", "r²SCAN relaxation of the glass in our DFT code, 6 runs (124 atoms): 140 to 520 s each on 16 vCPUs (AMD EPYC, Intel Xeon).", "levels of the glass in our DFT code, once with HSE06 and twice with dielectric-dependent PBE0, 6 runs (124 atoms): 265 to 949 s each on 16 vCPUs (AMD EPYC, Intel Xeon).", "melt and quench of the insulator on the channel with PET-MAD, 10 runs (228 atoms): 912 to 1,240 s each on 16 vCPUs (AMD EPYC).", "r²SCAN relaxation of the stack in our DFT code, 10 runs (228 atoms): 105 to 507 s each on 16 vCPUs (AMD EPYC, Intel Xeon)."]}